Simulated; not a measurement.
{"formula": "GaCrSe3", "space_group": "Pnma", "property": "dielectric response", "method": {"name": "r²SCAN finite displacements for the vibrations and the Born charges, by forces and Berry phases, and PBEsol+U (U = 2.8 eV on Cr) perturbation theory for the electronic permittivity, at 0 K, in its magnetic order", "program": "dft", "known_error": "In our tests on magnetic insulators, nearly all with a U, PBEsol's electronic permittivity on its own structures was typically 17% above the measured one (17 crystals, whose mean errors ran from 5 to 40%), and in CrN, where it stood in as it does here, both permittivities were about 35% above those of one measured film."}, "notes": ["The indices and the reflectance, at normal incidence, hold well below the gap and above the vibrations, and the polarisability is by Clausius and Mossotti's relation. A single permittivity is a mean over directions, and the single index and the reflectance follow from the mean electronic permittivity. The principal indices are listed lowest first, and the birefringence is their spread.", "Tensors have x along a and y in the plane of a and b, and a Born tensor is that of the atom at its site's listed position, with a row for each direction of the field. An element's sites are numbered in the structure's order.", "The listed frequencies are harmonic, at Γ and transverse, with each degenerate set given once. Stability away from Γ wasn't calculated.", "The remaining notes are on the crystal's structure and ground state.", "r²SCAN can choose the wrong magnetic order, or give one to a crystal that really has none."], "caution": "Some of these results are doubtful; see the notes after them.", "values": {"static_permittivity": 11.1, "electronic_permittivity": 8.74, "ionic_permittivity": 2.36, "refractive_index": 2.96, "principal_refractive_indices": [2.805, 2.885, 3.165], "birefringence": 0.36, "reflectance_below_the_gap": 0.244, "electronic_polarisability_Å3_per_formula_unit": 20.8, "static_permittivity_tensor": [[9.77, 0, 0], [0, 13.0, 0], [0, 0, 10.5]], "electronic_permittivity_tensor": [[7.87, 0, 0], [0, 10.0, 0], [0, 0, 8.32]], "born_charges_e": [{"site": "Ga", "mean": 2.45, "tensor": [[2.4, 0, -1.67], [0, 2.64, 0], [-1.68, 0, 2.3]]}, {"site": "Cr", "mean": 1.81, "tensor": [[1.07, 0, 0.7], [0, 2.75, 0], [0.68, 0, 1.6]]}, {"site": "Se1", "mean": -1.26, "tensor": [[-1.0, 0, 0.39], [0, -1.85, 0], [0.43, 0, -0.93]]}, {"site": "Se2", "mean": -1.47, "tensor": [[-0.85, 0, -0.72], [0, -2.11, 0], [-0.42, 0, -1.45]]}, {"site": "Se3", "mean": -1.52, "tensor": [[-1.61, 0, 0.43], [0, -1.44, 0], [0.52, 0, -1.52]]}], "infrared_active_frequencies_cm-1": [60, 60, 83, 92, 92, 127, 137, 140, 155, 162, 194, 195, 230, 231, 235, 249, 251, 253, 275, 279, 292, 293], "permittivity_that_each_adds": [0.02, 0.0, 0.0, 0.03, 0.14, 0.06, 0.27, 0.04, 0.0, 0.17, 0.01, 0.02, 0.03, 0.2, 0.02, 0.61, 0.35, 0.27, 0.02, 0.0, 0.06, 0.04], "other_optical_frequencies_cm-1": [27, 44, 47, 54, 60, 74, 77, 82, 94, 99, 110, 110, 138, 143, 143, 144, 146, 157, 159, 204, 212, 218, 220, 231, 231, 231, 239, 239, 249, 258, 266, 276, 279, 281, 288], "highest_polar_longitudinal_frequency_cm-1": 297}, "structure": {"cell": {"a": 10.268, "b": 3.762, "c": 12.494}, "sites": [["Ga", "4c", 0.2344, 0.25, 0.2066], ["Cr", "4c", 0.4032, 0.25, 0.89], ["Se", "4c", 0.2655, 0.25, 0.3955], ["Se", "4c", 0.4091, 0.25, 0.6817], ["Se", "4c", 0.4271, 0.25, 0.0952]], "relaxed_in": "r²SCAN", "starting_structure": "a measured one from the Crystallography Open Database"}, "ground_state": {"method": "r²SCAN", "program": "dft", "energy_above_hull_meV_per_atom": 0, "magnetic_order": "antiferromagnetic"}, "notes_on_the_results": {"notes": ["Perturbation theory here doesn't take r²SCAN with spin, so the electronic permittivity is PBEsol+U's, on the same structure. HSE06 gave no electronic permittivity. The response to a field didn't converge with the k-points of our usual mesh, and no finer one was run. So PBEsol stood in for HSE06, with a U of 2.8 eV on Cr. In our tests PBEsol+U's value was 8 to 34% above HSE06's in seven magnets, and 81% in one with a narrow gap, so it doesn't compare well with another crystal's in HSE06.", "Of the 2.36 that the ions add to the mean permittivity, 0.61 comes from the vibration at 249 cm⁻¹ (kinetic energy 73% Cr and 25% Se), 0.35 from that at 251 cm⁻¹ (40% Cr, 34% Se and 27% Ga) and 0.27 from that at 253 cm⁻¹ (44% Se, 29% Ga and 27% Cr). The lowest vibration that adds 0.1 or more is at 92 cm⁻¹ (59% Se and 32% Ga), and adds 0.14. The polar vibrations' mean frequency, weighted by what each adds and taken over inverse squares, is 182 cm⁻¹. That leaves out those under 92 cm⁻¹, which together add only 0.05.", "The lowest optical vibration's kinetic energy is 62% Se and 31% Ga, and the highest one's 40% Cr, 36% Se and 23% Ga.", "With so narrow a gap the electronic permittivity can be far off.", "The structure's symmetry forbids piezoelectricity.", "For comparison, the crystal was relaxed again and calculated wholly in PBEsol, with a U of 2.8 eV on Cr. Its volume there is 1.7% smaller. That gives a mean electronic permittivity of 8.92 and a static one of 11.1, with the lowest vibration at 23 cm⁻¹. That relaxation, and any run in PBEsol with phonons or Berry phases, count in this record's times, but not in its values.", "The remaining notes are on the crystal's structure and ground state.", "Without a U, the gap in r²SCAN of a compound with moments on an open d shell can be several times too narrow."]}, "run_times": {"this_property": ["r²SCAN finite-difference Γ-point phonons with their ground state (20 atoms, 60 k-points, spin-polarised): 30 min on 16 vCPUs (AMD EPYC).", "r²SCAN single point with Berry-phase polarisation, 21 runs (20 atoms, 120 k-points, spin-polarised): 5.3 to 12 min each on 16 vCPUs (AMD EPYC), summing to 2.6 h.", "HSE06 single point (20 atoms, 20 k-points, spin-polarised): 83 s on 16 vCPUs (AMD EPYC).", "HSE06 DFPT permittivity and Born charges with their ground state (20 atoms, 20 k-points, spin-polarised): 1.9 h on 32 vCPUs (AMD EPYC).", "PBEsol+U single point (20 atoms, 20 k-points, spin-polarised): 28 s on 4 vCPUs (AMD EPYC).", "PBEsol+U single point, 3 runs (20 atoms, spin-polarised): from 22 s (96 k-points) to 23 s (84 k-points) on 16 vCPUs (AMD EPYC), summing to 67 s.", "PBEsol+U single point with band energies, 6 runs (20 atoms, 84 k-points, spin-polarised): from 20 s (bands at 9 k-points) to 58 s (bands at 95 k-points) on 16 vCPUs (AMD EPYC), summing to 3.6 min.", "PBEsol+U DFPT permittivity and Born charges with their ground state (20 atoms, 60 k-points, 576-point k-mesh for the field's response in a reduced basis, spin-polarised): 24 min on 32 vCPUs (Intel Xeon).", "PBEsol+U relaxation (20 atoms, 48 k-points, spin-polarised, 6 steps): 60 s on 16 vCPUs (AMD EPYC).", "PBEsol+U DFPT Γ-point phonons, permittivity and Born charges with their ground state (20 atoms, 60 k-points, 576-point k-mesh for the field's response in a reduced basis, spin-polarised): 49 min on 32 vCPUs (Intel Xeon).", "Together these used 150 vCPU-hours."]}}